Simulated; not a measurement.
{"formula": "Nb5Ge2Sb", "space_group": "I4/mcm", "property": "optical response and colour of a metal", "method": {"name": "r²SCAN", "program": "dft", "known_error": "In our tests on 21 metals, its reflectance near 633 nm missed the measured one by 4 percentage points in the median, but by 19 to 28 in copper, TiN and AuAl₂, and in an earlier test by 38 in VN."}, "notes": ["The spectrum is that of independent particles, without local fields or spin–orbit coupling. The free electrons' damping isn't calculated, but taken as 0.1 eV. The transitions between bands are smeared by 0.1 eV, and their lifetimes, which would smooth peaks and dips, are left out.", "A reflectance is a flat surface's at normal incidence, and the colour is that of its mirror reflection in daylight. They and ε are means over polarisations. The film is free-standing and has that mean ε, and the sunlight is AM1.5G. The sphere is far smaller than the wavelength, and a value for a range is a mean over photon energy.", "The lowest plasmon is taken as the first energy at which ε₁ rises through zero with an ε₂ under 2, or under 5 if that zero is sharp. The strongest peak of energy loss can lie far higher. Over 8 eV ε₁ often grazes zero, so the plasmon can be many eV wide, and another zero could have counted. Its energy hasn't been tested against measurement."], "structure": {"cell": {"a": 6.812, "c": 12.137}, "sites": [["Nb", "4c", 0, 0, 0], ["Nb", "16l", 0.1588, 0.6588, 0.1472], ["Ge", "8h", 0.3628, 0.8628, 0], ["Sb", "4a", 0, 0, 0.25]], "relaxed_in": "r²SCAN", "starting_structure": "a calculated one from the Alexandria database"}, "values": {"unscreened_plasma_energy_of_free_electrons_eV": 4.22, "least_unscreened_plasma_energy_over_polarisations_eV": 4.01, "polarisation_of_plasmon_and_onset": "along c", "lowest_plasmon_eV": 19.83, "interband_onset_eV": null, "reflectance_percent": {"450 nm": 47, "550 nm": 50, "633 nm": 52, "650 nm": 52}, "permittivity_at_633_nm": {"ε1": 0.56, "ε2": 18}, "interband_ε2": {"0.5 eV": 93, "0.75 eV": 40, "1 eV": 30, "1.25 eV": 26, "1.5 eV": 21, "2 eV": 18, "3 eV": 13, "5 eV": 12}, "colour_CIELAB": {"L*": 76, "a*": 1, "b*": 3, "C*": 3}, "sunlight_absorbed_by_an_opaque_piece_percent": 42, "daylight_through_a_10_nm_film_percent": 26, "width_of_hyperbolic_range_eV": 0.0, "absorption_of_a_small_sphere_in_water_um2_per_um3": {"400 to 700 nm": 15, "700 to 1350 nm": 5.9}, "mean_interband_ε2_from_800_to_2500_nm": 37}, "ground_state": {"method": "r²SCAN", "program": "dft", "energy_above_hull_meV_per_atom": 28, "magnetic_order": "none"}, "notes_on_the_results": {"notes": ["The free electrons' plasma energy is 4.22 eV (4.0 across c and 4.6 along c). The plasmon is given for light polarised along c, where the crystal conducts best. That polarisation's ε₁ first rises through zero at 2.41 eV, but with an ε₂ of 15 that is too damped to count as a plasmon. The lowest zero that is sharp, or has little loss, is the plasmon at 19.83 eV.", "For light polarised along c, the ε₂ of the transitions between bands is already over 1 at 0.3 eV, the lowest energy that is looked at, so no onset is given. A clear window, in which it stays under 1 just above the plasmon, is looked for only where the plasmon lies under 5 eV.", "At 633 nm, by axis, ε is 1.1 + 18i across c and −0.50 + 19i along c. Depending on the polarisation, it reflects 51% across c and 54% along c, a contrast of 3 points.", "The absorption of a small sphere of it in water has no strong, clear peak between 0.5 and 5 eV, but rises to 40 μm² per μm³ by 5 eV. The sphere's plasmon needs ε₁ near −3.5 and a small ε₂.", "From 4.97 eV to 5.82 eV, ε₁ is negative for one polarisation and positive for another, and that is the widest of several such stretches. But to count as hyperbolic it has to be larger in size than ε₂ in both, and no such range is 0.05 eV wide. Within that stretch it comes nearest at 5.12 eV, where ε is −0.86 + 12i across c and 0.42 + 11i along c."]}, "run_times": {"this_property": ["r²SCAN single point with independent-particle optics (16 atoms, 245 k-points, 245 bands, k·p interpolation between the k-points): 3.5 min on 4 vCPUs (Intel Xeon)."]}}